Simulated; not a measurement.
{"formula": "Cs3K2ScF9", "space_group": "P-3m1", "property": "magnetocrystalline anisotropy and orbital moments", "method": {"name": "r²SCAN with spin–orbit coupling, by second variation with a local stand-in for r²SCAN's exchange–correlation kernel in the spins' response", "program": "dft", "known_error": "On 20 ferromagnetic metals in our tests, given their measured structures and orders, it had the measured easy direction for 15 and the anisotropy constant within a factor of two for 10, but another order can reverse its sign."}, "notes": ["These values belong to the calculated collinear order, which may well not be the real one, and another order would have others.", "The finest k-mesh has 1,152 points, with 171 empty bands and a smearing of 0.1 eV.", "An element's sites are numbered as they come in the structure.", "The remaining notes are on the crystal's structure and ground state.", "r²SCAN can give a metal moments that are too large, or that the real one lacks, and can choose the wrong order."], "caution": "The crystal's structure or ground state is in some doubt; see the notes after the results.", "structure": {"cell": {"a": 6.527, "c": 8.407}, "sites": [["Cs", "1a", 0, 0, 0], ["Cs", "2d", "1/3", "2/3", 0.3283], ["K", "2d", "1/3", "2/3", 0.7974], ["Sc", "1b", 0, 0, 0.5], ["F", "3e", 0.5, 0, 0], ["F", "6i", 0.1457, 0.8543, 0.6384]], "relaxed_in": "r²SCAN", "starting_structure": "a calculated one from the Alexandria database"}, "values": {"anisotropy_constant_MJ_per_m3": null}, "ground_state": {"method": "r²SCAN", "program": "dft", "energy_above_hull_meV_per_atom": 61, "magnetic_order": "ferromagnetic", "kind_of_order_is_decided_in_this_method": false}, "notes_on_the_results": {"notes": ["None of the figures below is given as a value, since it is an oxide or a halide that comes out as a metal, which is often false and then spoils the anisotropy.", "Spin–orbit coupling is added to the collinear state by second variation. In r²SCAN the spin moments within atomic spheres are F1 0.33 μB.", "The easy axis comes out as c. Spins at right angles to it, along a, cost 0.055 meV per magnetic atom more, so K = 0.085 MJ/m³, to within about 0.044 from the k-points and their smearing.", "Orbital moments within atomic spheres, in second variation, with the spins along c and then along a, and positive where parallel to the atom's spin: F1 0.017 and 0.009 μB.", "The remaining notes are on the crystal's structure and ground state.", "The magnetic order is undecided, since the lowest states are too close to rank with confidence.", "The ground state's Fermi level lies less than 0.1 eV below a gap of about 7.4 eV, with 1 hole between them for every 15 atoms. The crystal's carriers and moments are those of holes in its anions' p bands. A functional without exact exchange spreads such holes too far, and so can a hybrid on the same symmetric structure. A real crystal would probably trap them, on single anions or in bonds between two, and not be a magnetic metal."]}, "run_times": {"this_property": ["r²SCAN single point with force-theorem magnetic anisotropy, 2 runs (15 atoms, 144 k-points, spin-polarised): 51 s and 57 s (1,152-point k-mesh for the non-self-consistent bands) on 16 vCPUs.", "pymatgen, Ewald sums of magnetic dipoles: 1 s on 4 vCPUs (AMD EPYC).", "Together these used 29 vCPU-minutes."]}}